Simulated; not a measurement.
{"formula": "Co2NiPt8", "space_group": "C2/m", "property": "electric field gradients and quadrupole couplings", "method": {"name": "r²SCAN", "program": "our DFT code", "known_error": "These runs use our DFT code's usual PAW data, as the ground state did."}, "notes": ["The gradients are for atoms at rest. Vzz is the tensor's principal value of largest size. A coupling is the size of eQVzz/h, for the isotope's tabulated quadrupole moment Q (Stone, IAEA, INDC(NDS)-0833, 2021). A site's number counts its element's sites in the structure's order.", "Spin–orbit coupling is left out, which can move the gradients at and beside Pt. In our tests it moved some heavy elements' by next to nothing, and Bi's in Bi₂Se₃ by over half.", "The gradients are those of the magnetic state, whose order, uneven filling of the orbitals or slight distortion can give a site a gradient or an asymmetry that the structure's symmetry forbids. Where it makes a site's atoms differ, the largest is given. An NQR line leaves out the hyperfine field of that order, which would split it.", "The remaining notes are on the crystal's structure and ground state.", "r²SCAN puts the magnetic metals Cr, Fe and Co too low in energy beside many of their compounds, so one that has been made can seem unstable, most of all where that element is among its competing phases.", "r²SCAN can give a metal moments that are too large, or that the real one lacks, and can choose the wrong order."], "caution": "Some of these results are doubtful; see the notes after them.", "structure": {"cell": {"a": 13.892, "b": 3.861, "c": 6.082, "beta": 105.04}, "sites": [["Co", "4i", 0.2722, 0, 0.3654], ["Ni", "2a", 0, 0, 0], ["Pt", "4i", 0.0962, 0, 0.4535], ["Pt", "4i", 0.1803, 0, 0.916], ["Pt", "4i", 0.3593, 0, 0.8063], ["Pt", "4i", 0.4528, 0, 0.2693]], "relaxed_in": "r²SCAN", "starting_structure": "a calculated one from the Alexandria database"}, "values": {"sites": {"Co": {"Vzz_1e21_V_per_m2": -4.16, "asymmetry": 0.03, "isotope": "59Co", "quadrupole_coupling_size_MHz": 42.2, "highest_NQR_line_MHz": 9.04}, "Ni": {"Vzz_1e21_V_per_m2": -3.97, "asymmetry": 0.73, "isotope": "61Ni", "quadrupole_coupling_size_MHz": 15.5, "highest_NQR_line_MHz": 8.43}, "Pt1": {"Vzz_1e21_V_per_m2": 4.76, "asymmetry": 0.21, "Vzz_axis": "at 25° to its shortest bond (to Co)"}, "Pt2": {"Vzz_1e21_V_per_m2": -3.81, "asymmetry": 0.24, "Vzz_axis": "at 37° to its shortest bond (to Ni)"}, "Pt3": {"Vzz_1e21_V_per_m2": -4.18, "asymmetry": 0.19, "Vzz_axis": "at 54° to its shortest bond (to Co)"}, "Pt4": {"Vzz_1e21_V_per_m2": -2.41, "asymmetry": 0.44, "Vzz_axis": "along a (along its bonds to Co and Pt)"}}}, "ground_state": {"method": "r²SCAN", "program": "our DFT code", "energy_above_hull_meV_per_atom": 31, "magnetic_order": "ferromagnetic"}, "notes_on_the_results": {"notes": ["By Löwdin's projections in our DFT code, Pt1's d orbitals hold 9.00 electrons, and dxy + dx²−y² − (dxz + dyz)/2 − dz² is −0.05, with z along the axis of Vzz; Pt2's d orbitals hold 8.97 electrons, and dxy + dx²−y² − (dxz + dyz)/2 − dz² is 0.00, with z along the axis of Vzz; Pt3's d orbitals hold 8.99 electrons, and dxy + dx²−y² − (dxz + dyz)/2 − dz² is +0.06, with z along the axis of Vzz. These counts move charge from anions to cations, so they compare only between sites with like neighbours, and to about 0.03 electron. A positive imbalance makes Vzz more positive, but uneven p orbitals, which aren't counted, often outweigh it.", "The gradient at Pt1, Pt2, Pt3 and Pt4 is what is left of large parts that cancel.", "The gradient at Ni is less sure than the known error says. In our repeats of gradients over 0.3 × 10²¹ V/m² that passed our other checks, our DFT code's and VASP's sizes differed by over a quarter at 17 of 48 sites of Ni, against 4% of the sites of most other elements.", "At Co and Ni, a coarser mesh of k-points may change the gradient by up to a quarter, or by 0.04 × 10²¹ V/m² where it is small.", "We haven't compared a gradient at Pt1, Pt2, Pt3 and Pt4 with measurement, so the known error doesn't cover it."]}, "run_times": {"this_property": ["Our DFT code, r²SCAN single point with electric field gradients (11 atoms, 1,280 k-points, spin-polarised): 2.3 min on 16 vCPUs (Intel Xeon).", "Our DFT code, r²SCAN single point with electric field gradients on a coarser k-mesh as a check (11 atoms, 600 k-points, spin-polarised): 71 s on 16 vCPUs (Intel Xeon).", "Our DFT code, r²SCAN single point, with its SCF unconverged (11 atoms, 588 k-points, spin-polarised): 4.1 min on 16 vCPUs (AMD EPYC).", "Our DFT code, r²SCAN single point (11 atoms, 588 k-points, spin-polarised): 5.1 min on 32 vCPUs (Intel Xeon).", "Together these used 4.8 vCPU-hours."]}}